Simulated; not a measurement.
{"formula": "Na3Ti2VSe6", "space_group": "C2/m", "property": "electric field gradients and quadrupole couplings", "method": {"name": "r²SCAN", "program": "dft", "known_error": "In our tests on 74 crystals, none a known magnet or with a U, 83 quadrupole couplings lay typically 10% from the measured ones, but small ones can be far off, and in four salts with nearly degenerate d orbitals Fe's Mössbauer splittings were mostly 1.6 to 3 times too large."}, "notes": ["The gradients are for atoms at rest. Vzz is the tensor's principal value of largest size. A coupling is the size of eQVzz/h, for the isotope's tabulated quadrupole moment Q (Stone, IAEA, INDC(NDS)-0833, 2021). A site's number counts its element's sites in the structure's order.", "The gradients are those of the magnetic state, whose order, uneven filling of the orbitals or slight distortion can give a site a gradient or an asymmetry that the structure's symmetry forbids. Where it makes a site's atoms differ, the largest is given. An NQR line leaves out the hyperfine field of that order, which would split it.", "The remaining notes are on the crystal's structure and ground state.", "r²SCAN can choose the wrong magnetic order, or give one to a crystal that really has none."], "caution": "The crystal's structure or ground state is in some doubt; see the notes after the results.", "structure": {"cell": {"a": 6.467, "b": 11.383, "c": 7.232, "beta": 107.41}, "sites": [["Na", "2a", 0, 0, 0], ["Na", "4g", 0, 0.3277, 0], ["Ti", "4h", 0, 0.1518, 0.5], ["V", "2d", 0, 0.5, 0.5], ["Se", "4i", 0.2437, 0, 0.7238], ["Se", "8j", 0.2366, 0.3308, 0.7062]], "relaxed_in": "r²SCAN", "starting_structure": "a calculated one from the Alexandria database"}, "values": {"sites": {"Na1": {"Vzz_1e21_V_per_m2": -0.32, "asymmetry": 0.34, "Vzz_axis": "along c", "isotope": "23Na", "quadrupole_coupling_size_MHz": 0.808, "highest_NQR_line_MHz": 0.412}, "Na2": {"Vzz_1e21_V_per_m2": -0.36, "asymmetry": 0.5, "Vzz_axis": "at 44° to its shortest bond (to Se)", "isotope": "23Na", "quadrupole_coupling_size_MHz": 0.917, "highest_NQR_line_MHz": 0.477}, "Ti": {"Vzz_1e21_V_per_m2": 1.96, "asymmetry": 0.74, "isotope": "49Ti", "quadrupole_coupling_size_MHz": 11.7, "highest_NQR_line_MHz": 2.36}, "V": {"Vzz_1e21_V_per_m2": 3.08, "asymmetry": 0.12, "isotope": "51V", "quadrupole_coupling_size_MHz": 3.88, "highest_NQR_line_MHz": 0.829}, "Se1": {"Vzz_1e21_V_per_m2": -1.88, "asymmetry": 0.14}, "Se2": {"Vzz_1e21_V_per_m2": -1.97, "asymmetry": 0.76}}}, "ground_state": {"method": "r²SCAN", "program": "dft", "energy_above_hull_meV_per_atom": 0, "magnetic_order": "ferromagnetic", "kind_of_order_is_decided_in_this_method": false}, "notes_on_the_results": {"notes": ["The remaining notes are on the crystal's structure and ground state.", "The magnetic order is undecided, since the lowest states are too close to rank with confidence.", "The gap depends on the order: in r²SCAN and on the same k-points, another state, with opposed spins and no net moment, has a gap that is 0.11 eV wider.", "Calculated moments can open a gap as narrow as this crystal's in one that is really a metal, as r²SCAN's do in TaSe₂, though a real gap may also be wider."]}, "run_times": {"this_property": ["r²SCAN single point with electric field gradients (12 atoms, 160 k-points, spin-polarised): 24 s on 16 vCPUs (Intel Xeon)."]}}